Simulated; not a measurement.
{"material": "amorphous SiO₂/largely crystalline HfO₂ with an oxide layer of 75% Mg and 25% Li", "family": "dipole layers between amorphous silica and largely crystalline hafnia", "design": {"dopant": "Mg", "codopant": "Li", "share": 25}, "added_cations_1e14_per_cm2": {"Li": 1.81, "Mg": 5.44}, "method": "Learned potentials made this structure. NEP89 quenched the two films, and PET-MAD relaxed them, and then, with every mass set to 25 u, melted the middle of the stack at 5000 K, held it at 3200 K for 4.5 ps, cooled it to 1400 K in 9 ps and then to 100 K, and relaxed it. r²SCAN at 500 eV (PAW, Γ point, dipole correction) then relaxed it for up to 12 steps, towards 0.12 eV/Å. Atoms tagged 0 stayed where the potentials put them, and those tagged 2 moved as one body. The undoped stacks' and crystalline oxides' values were calculated beforehand in the DFT code, with the same PAW files. A threshold shift is the vacuum step of a blank, which is the same stack with a layer of HfO₂, less this stack's.", "check_against_measurements": "This method missed its check: for six elements, differences between mean shifts were 0.32 V off, where 0.25 was allowed and predicting no change gives 0.44. That supports a large change's direction, and not its size. The other quantities are unchecked. No measured shift was compared for Li.", "limits": "There is no silicon channel, gate metal or fixed charge, and the layer was put at the interface by hand. The potentials have no explicit long-range electrostatics. PET-MAD's energies favour large dipoles more than r²SCAN's do, so it probably exaggerates differences between layers. The slab's free faces can set its gap. The melt's height is fixed by an assumed volume for each oxide, which the added thickness mostly repeats.", "note": "This is one small glass. Its step scatters from glass to glass by 0.6 to 1.2 V, depending on the layer, so only the mean of many is a prediction. A state's shares are as the DFT code divides it among the atoms, and another division would give other shares.", "zero_of_the_shifts": "The blank only adds HfO₂ to HfO₂, which should shift nothing, yet its vacuum step lies 0.26 ± 0.05 V from that of the stack with no layer, for an unknown cause. So the zero of these shifts is unsure by about that much, and those from the blank were mostly more negative than the measured ones.", "threshold_shift_of_all_cells_V": {"mean": -0.521, "standard_error": 0.086, "cells": 126, "mean_from_the_stack_with_no_layer": -0.262}, "r2SCAN": {"vacuum_step_hafnia_less_silica_eV": -0.759, "slab_gap_eV": 4.519, "highest_filled_state_shares": {"Si": 0.04, "O": 0.95, "Hf": 0.0, "Li": 0.0, "Mg": 0.01}, "lowest_empty_state_shares": {"Si": 0.0, "O": 0.4, "Hf": 0.6, "Li": 0.0, "Mg": 0.0}, "threshold_shift_V": -0.614, "largest_force_left_eV_per_angstrom": 0.099, "dopants": {"Li": {"effective_coordination_number": 2.86, "oxygen_bond_angstrom": 1.978, "share_of_its_oxygens_on_Si": 1.0, "share_of_its_oxygens_on_Hf": 0.33}, "Mg": {"effective_coordination_number": 3.98, "oxygen_bond_angstrom": 1.986, "share_of_its_oxygens_on_Si": 0.52, "share_of_its_oxygens_on_Hf": 0.57}}, "Si_O_Si_bridges": 40, "oxygens_on_one_Si": 16, "O_O_bonds": 0}, "structure_from_the_learned_potentials": {"cell_angstrom": [10.5, 10.5, 28.0], "elements": "Si Si Si O Si O Si O O O O Si Si Si Si O O Si O Si Si O O Si O Si O O Si O O Si O Si O Si Si O Si Si Si O O O O O O O O Si O O O O Si O O O O O O O O O O O O O O O O O O Hf Hf O O O O O O O O O Hf O O O O O O O O Hf O O O Hf O Hf O O Hf O Hf Hf Hf O O O Hf O O Hf Hf O O Hf O O Hf Hf O O O Hf Hf O O Hf Hf O Hf O O O O Hf Hf O O Hf O O O Li Mg O Mg Mg O Mg Mg O O O Mg O Li", "tags": "101111000111011101011101101001101000010001110000010101001001000001010111211112112111222122212111221211221122222222112222112121111211212112121221111111111111111", "positions_angstrom": [[3.1, 7.178, 11.24], [4.583, 10.281, 6.275], [7.695, 3.721, 11.588], [9.657, 8.803, 10.504], [8.557, 0.008, 15.553], [8.48, 3.91, 10.19], [7.96, 3.932, 8.66], [3.571, 0.845, 5.517], [2.392, 4.998, 7.779], [4.027, 3.016, 11.489], [5.818, 7.16, 9.69], [8.264, 6.57, 11.944], [2.43, 1.911, 6.034], [2.684, 10.096, 11.12], [5.129, 2.068, 10.757], [3.017, 0.738, 10.004], [4.439, 0.126, 7.878], [1.243, 3.836, 13.891], [9.932, 1.533, 7.533], [9.504, 1.79, 13.249], [4.061, 9.891, 13.958], [3.535, 8.721, 10.603], [4.771, 2.489, 9.055], [9.997, 10.332, 10.905], [6.481, 2.814, 11.186], [3.667, 1.329, 8.679], [3.103, 6.181, 9.902], [2.744, 3.464, 5.605], [8.448, 7.494, 6.831], [7.344, 0.345, 16.584], [1.089, 10.27, 11.016], [3.612, 7.319, 6.562], [9.766, 10.334, 16.719], [7.721, 10.218, 6.093], [0.664, 5.128, 5.913], [2.115, 6.365, 8.61], [6.062, 6.389, 8.3], [9.463, 0.431, 12.327], [2.249, 4.91, 6.154], [8.604, 1.15, 8.387], [9.87, 1.815, 5.929], [2.673, 3.299, 14.375], [1.772, 7.591, 11.96], [8.82, 6.485, 10.428], [9.361, 3.34, 5.592], [0.924, 1.578, 5.464], [7.606, 2.42, 8.202], [9.434, 7.773, 8.109], [8.337, 8.736, 5.791], [9.833, 7.445, 9.622], [4.711, 6.505, 7.44], [5.484, 0.475, 10.766], [7.852, 10.403, 7.706], [3.004, 9.133, 14.929], [9.651, 4.77, 6.335], [9.295, 4.494, 7.908], [0.72, 6.648, 9.376], [6.132, 10.405, 5.748], [3.072, 6.178, 5.505], [8.54, 2.957, 12.703], [4.128, 8.732, 5.975], [7.008, 7.414, 7.525], [8.808, 6.131, 6.001], [6.715, 4.896, 8.29], [2.352, 7.602, 7.571], [0.405, 4.676, 15.021], [8.712, 0.802, 5.35], [7.15, 7.72, 12.248], [2.51, 1.845, 7.661], [9.196, 0.778, 9.839], [7.281, 5.218, 12.158], [9.366, 6.608, 13.085], [8.549, 1.601, 22.577], [3.319, 6.845, 18.42], [8.448, 10.314, 18.508], [4.194, 6.408, 12.181], [4.415, 8.562, 19.039], [8.519, 3.352, 20.622], [1.575, 0.806, 15.96], [9.487, 3.273, 17.08], [0.864, 8.587, 22.65], [1.72, 6.174, 17.585], [7.277, 8.608, 18.14], [4.102, 5.007, 18.907], [4.674, 5.09, 21.107], [8.553, 8.594, 22.586], [8.516, 10.341, 20.63], [4.149, 2.775, 16.782], [5.793, 3.343, 20.81], [3.303, 1.594, 22.589], [8.522, 6.852, 20.621], [2.008, 1.38, 18.615], [0.549, 6.846, 20.821], [3.193, 3.191, 18.478], [6.979, 6.594, 15.144], [7.112, 5.483, 18.128], [3.305, 8.585, 22.577], [7.263, 6.843, 22.203], [9.821, 1.344, 18.972], [9.929, 5.098, 21.108], [4.698, 10.365, 17.153], [4.734, 6.836, 16.955], [7.258, 3.347, 22.203], [3.27, 6.823, 20.629], [8.487, 6.998, 18.487], [3.297, 10.307, 18.554], [9.929, 8.593, 21.12], [3.264, 10.346, 20.632], [3.264, 3.334, 20.623], [3.303, 5.081, 22.583], [9.93, 1.595, 21.115], [0.862, 1.596, 22.645], [0.86, 5.095, 22.641], [7.261, 10.345, 22.211], [5.735, 6.813, 13.449], [9.628, 5.129, 18.938], [0.541, 3.345, 20.824], [2.014, 10.341, 22.22], [6.114, 8.591, 22.634], [0.542, 10.342, 20.837], [8.056, 3.622, 18.412], [5.916, 5.325, 16.244], [6.108, 5.094, 22.632], [8.26, 9.227, 14.686], [8.55, 5.102, 22.574], [0.194, 5.104, 16.957], [5.802, 1.606, 17.244], [9.354, 6.634, 16.745], [4.553, 1.633, 19.012], [2.013, 6.837, 22.214], [1.36, 9.231, 15.941], [0.435, 7.905, 14.893], [4.672, 1.595, 21.113], [9.653, 8.676, 19.031], [6.11, 1.6, 22.636], [7.234, 1.7, 18.698], [2.167, 8.837, 17.746], [4.681, 8.589, 21.11], [0.444, 1.778, 17.358], [5.788, 10.344, 20.826], [8.961, 1.323, 14.701], [2.013, 3.341, 22.211], [5.795, 6.839, 20.812], [1.494, 3.527, 17.474], [0.438, 2.484, 13.392], [7.092, 9.411, 13.229], [5.561, 8.621, 17.3], [3.207, 10.325, 12.609], [3.685, 4.321, 12.999], [0.814, 6.667, 13.322], [1.664, 4.925, 12.781], [5.483, 9.052, 10.156], [3.223, 1.793, 15.306], [6.682, 3.439, 16.771], [4.659, 0.734, 14.574], [5.0, 5.138, 14.428], [8.961, 7.394, 14.918], [5.209, 8.739, 13.674], [3.73, 4.176, 9.938]]}, "structure_after_r2SCAN": {"cell_angstrom": [10.5, 10.5, 28.0], "elements": "Si Si Si O Si O Si O O O O Si Si Si Si O O Si O Si Si O O Si O Si O O Si O O Si O Si O Si Si O Si Si Si O O O O O O O O Si O O O O Si O O O O O O O O O O O O O O O O O O Hf Hf O O O O O O O O O Hf O O O O O O O O Hf O O O Hf O Hf O O Hf O Hf Hf Hf O O O Hf O O Hf Hf O O Hf O O Hf Hf O O O Hf Hf O O Hf Hf O Hf O O O O Hf Hf O O Hf O O O Li Mg O Mg Mg O Mg Mg O O O Mg O Li", "tags": "101111000111011101011101101001101000010001110000010101001001000001010111211112112111222122212111221211221122222222112222112121111211212112121221111111111111111", "positions_angstrom": [[3.04, 7.167, 11.247], [4.583, 10.281, 6.275], [7.682, 3.617, 11.584], [9.718, 8.753, 10.496], [8.517, -0.269, 15.422], [8.48, 3.855, 10.198], [7.96, 3.932, 8.66], [3.571, 0.845, 5.517], [2.392, 4.998, 7.779], [4.038, 2.975, 11.452], [5.795, 7.15, 9.687], [8.204, 6.449, 11.861], [2.43, 1.911, 6.034], [2.688, 10.129, 11.158], [5.126, 2.019, 10.724], [2.956, 0.726, 9.975], [4.439, 0.126, 7.878], [1.17, 3.659, 13.776], [9.932, 1.533, 7.533], [9.43, 1.662, 13.229], [4.099, 9.773, 13.967], [3.479, 8.717, 10.643], [4.771, 2.489, 9.055], [9.997, 10.288, 10.904], [6.517, 2.662, 11.164], [3.667, 1.329, 8.679], [3.098, 6.188, 9.897], [2.744, 3.464, 5.605], [8.448, 7.494, 6.831], [7.256, -0.014, 16.403], [1.083, 10.296, 11.153], [3.612, 7.319, 6.562], [9.679, 9.981, 16.61], [7.721, 10.218, 6.093], [0.664, 5.128, 5.913], [2.115, 6.365, 8.61], [6.062, 6.389, 8.3], [9.322, 0.334, 12.279], [2.249, 4.91, 6.154], [8.604, 1.15, 8.387], [9.87, 1.815, 5.929], [2.611, 3.15, 14.261], [1.674, 7.517, 11.919], [8.766, 6.449, 10.349], [9.361, 3.34, 5.592], [0.924, 1.578, 5.464], [7.606, 2.42, 8.202], [9.434, 7.773, 8.109], [8.337, 8.736, 5.791], [9.829, 7.402, 9.606], [4.711, 6.505, 7.44], [5.417, 0.42, 10.7], [7.852, 10.403, 7.706], [2.974, 8.95, 14.788], [9.651, 4.77, 6.335], [9.295, 4.494, 7.908], [0.702, 6.589, 9.35], [6.132, 10.405, 5.748], [3.072, 6.178, 5.505], [8.488, 2.888, 12.754], [4.128, 8.732, 5.975], [7.008, 7.414, 7.525], [8.808, 6.131, 6.001], [6.715, 4.896, 8.29], [2.352, 7.602, 7.571], [0.296, 4.42, 14.918], [8.712, 0.802, 5.35], [7.11, 7.595, 12.193], [2.51, 1.845, 7.661], [9.229, 0.734, 9.814], [7.197, 5.116, 12.081], [9.307, 6.39, 12.991], [8.339, 1.181, 22.452], [3.163, 6.409, 18.318], [8.276, 9.925, 18.371], [4.109, 6.39, 12.198], [4.232, 8.128, 18.918], [8.309, 2.931, 20.498], [1.395, 0.572, 15.744], [9.324, 2.901, 16.954], [0.654, 8.167, 22.526], [1.517, 5.805, 17.567], [7.12, 8.215, 18.003], [3.937, 4.594, 18.81], [4.463, 4.669, 20.982], [8.342, 8.173, 22.462], [8.306, 9.92, 20.506], [3.987, 2.448, 16.673], [5.583, 2.922, 20.686], [3.093, 1.173, 22.464], [8.312, 6.431, 20.497], [1.845, 0.959, 18.45], [0.339, 6.425, 20.697], [3.028, 2.781, 18.364], [6.87, 6.407, 15.116], [6.948, 5.104, 17.98], [3.094, 8.164, 22.452], [7.053, 6.422, 22.078], [9.62, 0.966, 18.848], [9.719, 4.677, 20.984], [4.61, 9.911, 17.066], [4.553, 6.396, 16.828], [7.047, 2.926, 22.078], [3.06, 6.402, 20.504], [8.333, 6.61, 18.366], [3.177, 9.907, 18.439], [9.719, 8.172, 20.995], [3.053, 9.926, 20.508], [3.054, 2.913, 20.498], [3.092, 4.66, 22.458], [9.719, 1.174, 20.99], [0.652, 1.175, 22.521], [0.649, 4.675, 22.516], [7.05, 9.924, 22.086], [5.715, 6.679, 13.406], [9.437, 4.726, 18.816], [0.331, 2.924, 20.7], [1.804, 9.92, 22.096], [5.903, 8.17, 22.51], [0.332, 9.922, 20.712], [7.864, 3.202, 18.254], [5.83, 4.987, 16.106], [5.898, 4.673, 22.508], [8.31, 8.983, 14.489], [8.339, 4.681, 22.449], [0.033, 4.728, 16.875], [5.612, 1.2, 16.985], [9.221, 6.269, 16.63], [4.372, 1.218, 18.861], [1.802, 6.416, 22.089], [1.292, 8.991, 15.768], [0.382, 7.614, 14.81], [4.462, 1.174, 20.988], [9.476, 8.282, 18.907], [5.9, 1.179, 22.511], [7.023, 1.3, 18.494], [2.034, 8.514, 17.544], [4.47, 8.168, 20.986], [0.282, 1.414, 17.245], [5.578, 9.923, 20.702], [8.93, 1.114, 14.668], [1.803, 2.92, 22.087], [5.585, 6.419, 20.688], [1.337, 3.153, 17.364], [0.396, 2.293, 13.26], [7.121, 9.235, 13.108], [5.404, 8.159, 17.19], [3.296, 10.36, 12.627], [3.619, 4.222, 12.941], [0.744, 6.485, 13.214], [1.587, 4.764, 12.674], [5.42, 9.023, 10.115], [3.025, 1.595, 15.175], [6.534, 3.071, 16.585], [4.657, 0.588, 14.718], [4.989, 4.922, 14.253], [8.913, 7.122, 14.849], [5.257, 8.66, 13.642], [3.688, 4.15, 9.93]]}, "run_times": ["melt and quench of 2 cells with the learned potential PET-MAD, 64 runs (159 atoms): 2,486 to 4,878 s each on 4 vCPUs (AMD EPYC, Intel Xeon).", "r²SCAN relaxation, 127 runs (159 atoms): 87 to 1,360 s each on 16 vCPUs (AMD EPYC, Intel Xeon).", "HSE06 single point, 4 runs (159 atoms): 569 to 758 s each on 16 vCPUs (Intel Xeon)."]}